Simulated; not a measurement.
{"formula": "Cs2SeCl4", "space_group": "I4/mmm", "property": "spin–orbit splittings at the band edges", "method": {"name": "r²SCAN with spin–orbit coupling", "program": "dft", "known_error": "In our tests on 11 semiconductors with no atom heavier than tellurium, r²SCAN's split-off energies were typically 5% under the measured ones (in Carrier and Wei, arXiv:cond-mat/0403409), while its gaps are usually too narrow, and its spin splittings have had only one test against measurement (Sakano et al., arXiv:1205.3005)."}, "notes": ["The bands, and so the gap, were made self-consistent with spin–orbit coupling, with no atom moved.", "The crystal has an inversion, which with time reversal keeps every level twofold, so no band's spins are split.", "Coordinates of k are in the reciprocal axes of the conventional cell.", "The remaining notes are on the crystal's structure and ground state.", "The gap of a halide in r²SCAN+rVV10 is typically 25 to 35% too narrow, by our tests."], "values": {"r²SCAN_gap_without_the_coupling_eV": 2.56, "r²SCAN_gap_with_the_coupling_eV": 2.56, "valence_top_at": "zone-boundary point k = (0.5, 0.5, 0.5)", "conduction_bottom_at": "near k = (0.5, 0, 0.04)", "valence_spin_splitting_meV": 0, "valence_spin_splitting_coefficient_α_eV_Å": 0, "conduction_spin_splitting_meV": 0, "conduction_spin_splitting_coefficient_α_eV_Å": 0}, "structure": {"cell": {"a": 7.38, "c": 9.34}, "sites": [["Cs", "4d", 0, 0.5, 0.25], ["Se", "2a", 0, 0, 0], ["Cl", "8h", 0.2362, 0.2362, 0]], "relaxed_in": "r²SCAN+rVV10", "starting_structure": "a calculated one from the Alexandria database"}, "ground_state": {"method": "r²SCAN+rVV10", "program": "dft", "energy_above_hull_meV_per_atom": 58, "magnetic_order": "none"}, "notes_on_the_results": {"notes": ["Without the coupling, neither edge is a threefold level that lies clear of the other bands, so no split-off energy is given."]}, "run_times": {"this_property": ["r²SCAN single point, 2 runs (7 atoms): 11 s (45 k-points) and 18 s (144 k-points) on 4 vCPUs (Intel Xeon).", "r²SCAN single point with band energies, 2 runs (7 atoms, 45 k-points): 15 s (bands at 38 k-points) and 17 s (bands at 20 k-points) on 4 vCPUs (Intel Xeon).", "r²SCAN+SOC single point with band energies (7 atoms, 45 k-points, with a search for the band edges over many further k-points): 9 s on 16 vCPUs (Intel Xeon).", "Together these used 6.5 vCPU-minutes."]}}